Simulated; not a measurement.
{"formula": "Pd8P2S", "space_group": "C2/m", "property": "optical response and colour of a metal", "method": {"name": "r²SCAN", "program": "dft", "known_error": "In our tests on 21 metals, its reflectance near 633 nm missed the measured one by 4 percentage points in the median, but by 19 to 28 in copper, TiN and AuAl₂, and in an earlier test by 38 in VN."}, "notes": ["The spectrum is that of independent particles, without local fields or spin–orbit coupling. The free electrons' damping isn't calculated, but taken as 0.1 eV. The transitions between bands are smeared by 0.1 eV, and their lifetimes, which would smooth peaks and dips, are left out.", "A reflectance is a flat surface's at normal incidence, and the colour is that of its mirror reflection in daylight. They and ε are means over polarisations. The film is free-standing and has that mean ε, and the sunlight is AM1.5G. The sphere is far smaller than the wavelength, and a value for a range is a mean over photon energy.", "The lowest plasmon is taken as the first energy at which ε₁ rises through zero with an ε₂ under 2, or under 5 if that zero is sharp. The strongest peak of energy loss can lie far higher. Over 8 eV ε₁ often grazes zero, so the plasmon can be many eV wide, and another zero could have counted. Its energy hasn't been tested against measurement."], "structure": {"cell": {"a": 15.086, "b": 3.966, "c": 5.792, "beta": 110.58}, "sites": [["Pd", "4i", 0.0889, 0, 0.4566], ["Pd", "4i", 0.1817, 0, 0.9714], ["Pd", "4i", 0.2982, 0, 0.6703], ["Pd", "4i", 0.4573, 0, 0.1961], ["P", "4i", 0.3248, 0, 0.3096], ["S", "2a", 0, 0, 0]], "relaxed_in": "r²SCAN", "starting_structure": "a calculated one from the Alexandria database"}, "values": {"unscreened_plasma_energy_of_free_electrons_eV": 3.61, "least_unscreened_plasma_energy_over_polarisations_eV": 2.69, "polarisation_of_plasmon_and_onset": "in the direction in which the crystal conducts best", "lowest_plasmon_eV": 17.42, "interband_onset_eV": null, "reflectance_percent": {"450 nm": 47, "550 nm": 47, "633 nm": 51, "650 nm": 52}, "permittivity_at_633_nm": {"ε1": -1.5, "ε2": 15}, "interband_ε2": {"0.5 eV": 65, "0.75 eV": 48, "1 eV": 35, "1.25 eV": 28, "1.5 eV": 21, "2 eV": 15, "3 eV": 12, "5 eV": 6.3}, "plasmonic_quality_−ε1/ε2_at_633_nm": 0.1, "colour_CIELAB": {"L*": 74, "a*": 3, "b*": 1, "C*": 3}, "sunlight_absorbed_by_an_opaque_piece_percent": 43, "daylight_through_a_10_nm_film_percent": 31, "width_of_hyperbolic_range_eV": 0.0, "absorption_of_a_small_sphere_in_water_um2_per_um3": {"400 to 700 nm": 18, "700 to 1350 nm": 6.0}, "mean_interband_ε2_from_800_to_2500_nm": 38}, "ground_state": {"method": "r²SCAN", "program": "dft", "energy_above_hull_meV_per_atom": 97, "magnetic_order": "none"}, "notes_on_the_results": {"notes": ["The free electrons' plasma energy is 3.61 eV (4.1 at 25° from c, 3.9 along b and 2.7 at 45° from a). The plasmon is given for light polarised in the direction in which the crystal conducts best. That polarisation's ε₁ first rises through zero at 4.48 eV, but with an ε₂ of 6.5 that is too damped to count as a plasmon. The lowest zero that is sharp, or has little loss, is the plasmon at 17.42 eV.", "For light polarised in the direction in which the crystal conducts best, the ε₂ of the transitions between bands is already over 1 at 0.3 eV, the lowest energy that is looked at, so no onset is given. A clear window, in which it stays under 1 just above the plasmon, is looked for only where the plasmon lies under 5 eV.", "At 633 nm, depending on the polarisation, the reflectance runs from 46 to 54%, a contrast of 8 points.", "The absorption of a small sphere of it in water has no strong, clear peak between 0.5 and 5 eV, but rises to 64 μm² per μm³ by 5 eV. The sphere's plasmon needs ε₁ near −3.5 and a small ε₂.", "From 1.98 eV to 3.48 eV, ε₁ is negative for one polarisation and positive for another, and that is the widest of several such stretches. But to count as hyperbolic it has to be larger in size than ε₂ in both, and no such range is 0.05 eV wide. Within that stretch it comes nearest at 2.96 eV, where ε is −1.5 + 12i at 16° from a and 1.8 + 13i along b."]}, "run_times": {"this_property": ["r²SCAN single point with independent-particle optics (11 atoms, 405 k-points, 171 bands, k·p interpolation between the k-points): 42 s on 16 vCPUs (AMD EPYC)."]}}